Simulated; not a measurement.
{"formula": "Zn2MnTaO6", "space_group": "P1", "property": "orbital make-up of the electronic states", "method": {"name": "r²SCAN+U (U = 1.7 eV on Mn), with Löwdin's projections of the states", "program": "our DFT code", "known_error": "In our tests on eleven compounds of Cr to Ni, VASP's U, which acts on other orbitals than our DFT code's, gave the d states 1 to 9 points more of the valence edge, in one made the lowest empty state another band's, and moved the d states' centre up by up to 0.4 eV and the anion's p down by up to 0.6 in the five where those were compared, while another choice of orbitals often changes a share by 10 to 60% of itself."}, "notes": ["Our DFT code projects the states on free atoms' orbitals, made orthogonal by Löwdin's method, and our own script averages over energy, so counts and shares are approximate.", "A shell's centre is the mean energy of the middle 80% of its filled states, over all its element's atoms, and its marks are the means around their 10% and 90% points. Its count includes its share of the bonds, so a formally empty shell has one too.", "What a shell has below the lowest energy that is counted, as in the 2s bands of N, O and F, is left out, so its count can be short.", "In our tests against measurement (in arXiv:1505.05245 and arXiv:2007.11150), r²SCAN put the d states of Zn and Cd 1.6 to 3.2 eV too high.", "Energies are from the valence-band top, and states are counted down to −12 eV, or −17 for Zn 3d. A shell may have gaps between its marks, so its centre is a mean and needn't be a level. Weight in a distant band can pull a mark far out, and the centre too.", "The U lowers the filled states of the shell that it acts on and raises the empty ones, so these figures depend on its size.", "The shares of the highest filled and the lowest empty state are means over any states that are degenerate with them. Those within 0.3 eV can differ, since a flatter band nearby can outweigh that state.", "The rest of the states lies in shells that aren't named, such as most elements' outer s, or in no orbital, as between the atoms. Most metals' empty p shells aren't projected on, so their neighbours' counts and shares take in part of that weight.", "These states are calculated without spin–orbit coupling, which would split Ta 5d.", "The remaining notes are on the crystal's structure and ground state.", "In our tests on oxides, the gap in r²SCAN with a U missed measured ones by 0.5 eV on average, and was about as often too wide as too narrow.", "r²SCAN+U can choose the wrong magnetic order, or give one to a crystal that really has none."], "caution": "The crystal's structure or ground state is in some doubt; see the notes after the results.", "values": {"filled_shells": {"Zn 3d": {"electrons_per_atom": 9.9, "centre_eV": -5.07, "lower_mark_eV": -6.1, "upper_mark_eV": -2.9}, "Mn 3d": {"electrons_per_atom": 4.9, "centre_eV": -3.64, "lower_mark_eV": -6.0, "upper_mark_eV": -1.0}, "Ta 5d": {"electrons_per_atom": 2.3, "centre_eV": -4.71, "lower_mark_eV": -6.5, "upper_mark_eV": -2.1}, "O 2p": {"electrons_per_atom": 5.1, "centre_eV": -3.36, "lower_mark_eV": -6.1, "upper_mark_eV": -1.2}}, "shares_within_0.3_eV_of_the_valence_band_top_percent": {"O 2p": 56, "Mn 3d": 34, "Ta 5d": 3, "Zn 3d": 2, "the rest": 5}, "shares_within_0.3_eV_of_the_conduction_band_bottom_percent": {"Mn 3d": 50, "O 2p": 29, "Ta 5d": 12, "the rest": 8}, "shares_of_the_highest_filled_state_percent": {"O 2p": 58, "Mn 3d": 34, "Ta 5d": 2, "Zn 3d": 2, "the rest": 4}, "shares_of_the_lowest_empty_state_percent": {"Mn 3d": 51, "O 2p": 27, "Ta 5d": 14, "Zn 3d": 1, "the rest": 8}}, "structure": {"cell": {"a": 5.063, "b": 5.193, "c": 5.382, "alpha": 63.14, "beta": 89.75, "gamma": 61.9}, "sites": [["Zn", "1a", 0, 0, 0], ["Zn", "1a", 0.499, 0.017, 0.459], ["Mn", "1a", 0.7733, 0.4603, 0.3181], ["Ta", "1a", 0.2698, 0.4644, 0.8115], ["O", "1a", 0.0275, 0.5798, 0.0883], ["O", "1a", 0.1905, 0.9177, 0.6325], ["O", "1a", 0.3734, 0.9916, 0.0978], ["O", "1a", 0.5442, 0.3076, 0.587], ["O", "1a", 0.6637, 0.2978, 0.1038], ["O", "1a", 0.8992, 0.5745, 0.58]], "relaxed_in": "r²SCAN+U (U = 1.7 eV on Mn)", "starting_structure": "a calculated one from the Alexandria database"}, "ground_state": {"method": "r²SCAN+U", "program": "our DFT code", "energy_above_hull_meV_per_atom": 56, "magnetic_order": "antiferromagnetic"}, "notes_on_the_results": {"notes": ["The remaining notes are on the crystal's structure and ground state.", "The electrons with a U may settle in several states, and this is the lowest that a search found in this cell."]}, "run_times": {"this_property": ["Our DFT code, r²SCAN+U single point with density of states (20 atoms, 100 k-points, 847-point k-mesh for the density of states, spin-polarised): 2.4 min on 16 vCPUs (AMD EPYC)."]}}